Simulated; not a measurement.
{"material": "A free film of tetragonal (P4₂/nmc) ZrO2 with (112) faces, 8 layers of cations thick, at +3% biaxial strain, bare", "series": ["A free film of tetragonal (P4₂/nmc) ZrO2 with (112) faces, 8 layers of cations thick, bare. What changes is the strain.", "A free film of a compound in the phase tetragonal (P4₂/nmc) with (112) faces, 8 layers of cations thick, at +3% biaxial strain, bare. What changes is the compound.", "A free film of ZrO2 with faces that come from the fluorite cube's {110}, 8 layers of cations thick, at +3% biaxial strain, bare. What changes is the phase and its face."], "method": "Plane-wave PAW DFT in VASP 6.6.1, with static nuclei and a 600 eV cutoff, on a neutral periodic film of Zr16O32 with 14 Å of vacuum and a dipole correction. It was cut from the crystal's r²SCAN+rVV10 structure (indexed on a cell of 3.595, 3.595 and 5.204 Å at 90.0°, 90.0° and 90.0°), with a face of 5.236 × 7.493 Å at 90.0°. Energies are on a 2×1 k-mesh that is shifted off Γ. Levels are on a 2×2 one with Γ, which can miss a band's edge, and so are HSE06's energies, as differences from r²SCAN+rVV10's. One-shot HSE06 is HSE06's energy and levels on r²SCAN+rVV10's orbitals, without self-consistency. There is no vibrational energy, substrate or electrode. The learned potential PET-MAD, with an electrostatic term of ours, relaxed 239 arrangements of a face on 1 cut between the layers of cations, with the inside held, and then 46 whole films. It also relaxed 26 starts made from the forms that like films take at another thickness or strain, in a smaller cell or in a like compound. With steps from PET-MAD, r²SCAN+rVV10 relaxed 4 structures, and this is the lowest that keeps the phase. The others ended +0.05, -0.09 and -0.63 eV from it. No larger cell was searched, and no other phase unless this film or a like one fell into it. Every atom was free, with no symmetry. The other functionals' values are single points on that structure and on its crystal's. By our own marks, a film keeps its phase if at most a twentieth of its middle layers' bonds break, as few are new, and as vectors they lie within 0.3 Å of the crystal's on average, and keep 40% of the differences between their lengths. A bond that moves by over 1.2 Å counts as broken.", "known_errors": ["r²SCAN+rVV10's bare surface energies, as means over Wulff shapes, against 17 measured on oxides, nearly all by calorimetry on powders: 28% off on average (our mark is 25%), and 7 are too large in size; the changes between them are 79% off (mark 50%), and 37 of 49 go the right way. This missed our marks. The measurements disagree too: monoclinic ZrO2 has 3.45 J/m² by its heat of solution (Radha et al., 2009), and 1.93 by that of adsorbing water (Drazin and Castro, 2015).", "r²SCAN+rVV10's shifts of the outer atoms, against 18 from diffraction on TiO2, Al2O3, MgO and ZnO: 64% off on average (our mark is 40%), and 12 are too large in size; 16 of 18 have the right sign. This missed our marks.", "The crystals' ionisation energies in HSE06, one-shot or self-consistent, against 9 from photoemission on oxides and GaN: 7% off on average (our mark is 10%), and 3 are too large in size; the changes between them are 71% off (mark 50%), and 24 of 27 go the right way. This missed our marks.", "A search with twice the effort, from another seed, found a lower form, by over 0.02 J/m², in 0 of 40 bare films that keep their phase. The largest gain was 0.00 J/m², or 0% of their mean surface energy.", "The records give the forms so found, but a film with no such start may have missed as much.", "In PBEsol, Quantum ESPRESSO's energies for each area differ from VASP's by 1.1% on average, in 82 of our bare films.", "On average over the 319 of our bare ZrO2 films that had both, one-shot HSE06 differs from self-consistent HSE06 by 0.2% in the energy for each area, +0.05 eV (+0.6%) in the ionisation energy and +0.12 eV (+2.4%) in the gap."], "doubts": ["Some of these results are doubtful; see the notes after them."], "thickness_at_the_crystal's_density_nm": 1.41, "r²SCAN+rVV10_phase": "Of the 96 bonds that its middle has as cut, it has broken 4, and it has made 0 new. As vectors they lie 0.29 Å from the crystal's, and have 90% of the differences between their lengths. The coordination there is 6.8. So it keeps its phase. It is only metastable, as another film that was found lies 0.63 eV a cell (39 meV per cation) lower in r²SCAN+rVV10, at the same lattice. Of the 96 bonds that that one's middle has as cut, it has broken 12, and it has made 0 new. As vectors they lie 0.53 Å from the crystal's, and have 92% of the differences between their lengths. The coordination there is 6.6. So it has left its phase, as it was cut. Of the compound's crystals that we calculated, each turned and strained to fit, the nearest to its middle is polar orthorhombic (Pca2₁), with the atoms a root-mean-square 0.11 Å off, and the next is non-polar orthorhombic (Pbcn), at 0.34 Å.", "energies": {"about": "The film's energy over that of its crystal under the same strain, for the area of its two faces, so it's their mean.", "surface_energy_J_per_m2": {"r²SCAN+rVV10": 1.826, "r²SCAN": 1.604, "PBEsol": 1.468, "LDA": 1.66, "one-shot HSE06": 1.467, "HSE06": 1.467, "spread_as_percent_of_the_main_value": 20}, "the_compound's_usual_phase": "monoclinic (P2₁/c)", "the_film's_energy_over_that_phase's_crystal_meV_per_cation": {"r²SCAN+rVV10": 667.6, "r²SCAN": 608.3, "PBEsol": 579.4, "LDA": 643.3, "one-shot HSE06": 593.6, "HSE06": 592.7}, "its_own_crystal's_part_of_that_meV_per_cation": {"r²SCAN+rVV10": 108.7, "r²SCAN": 117.4, "PBEsol": 129.9, "LDA": 135.3, "one-shot HSE06": 144.6, "HSE06": 143.7}}, "r²SCAN+rVV10_stress": {"about": "The film's stress beyond its crystal's, as the mean of its two faces. It's positive where a face would shrink, and x is along the cell's first axis.", "surface_stress_N_per_m": {"xx": -5.47, "yy": 1.94, "xy": -0.03}, "the_crystal's_own_GPa": {"xx": 11.47, "yy": 1.67, "xy": 0.05}}, "levels_eV": {"the_top's_vacuum_over_the_bottom's": {"r²SCAN+rVV10": 0.01, "r²SCAN": 0.01, "PBEsol": 0.01, "LDA": 0.01, "HSE06": 0.01}, "about_the_edges": "Against the vacuum beside each face. The film's own edges are its last filled and first empty levels, wherever in the film they lie. The crystal's edges are those of the bulk, placed by the mean potential at the middle layers' cations, so they leave out surface states and confinement.", "the_film's_own_edges": {"r²SCAN+rVV10": {"top": {"ionisation_energy": 5.96, "electron_affinity": 1.93}, "bottom": {"ionisation_energy": 5.96, "electron_affinity": 1.93}, "gap": 4.03}, "one-shot HSE06": {"top": {"ionisation_energy": 6.7, "electron_affinity": 1.53}, "bottom": {"ionisation_energy": 6.69, "electron_affinity": 1.52}, "gap": 5.17}, "HSE06": {"top": {"ionisation_energy": 6.63, "electron_affinity": 1.57}, "bottom": {"ionisation_energy": 6.62, "electron_affinity": 1.56}, "gap": 5.06}}, "the_crystal's_edges": {"r²SCAN+rVV10": {"top": {"ionisation_energy": 6.08, "electron_affinity": 1.71}, "bottom": {"ionisation_energy": 6.07, "electron_affinity": 1.7}, "gap": 4.36}, "one-shot HSE06": {"top": {"ionisation_energy": 6.8, "electron_affinity": 1.23}, "bottom": {"ionisation_energy": 6.8, "electron_affinity": 1.22}, "gap": 5.58}, "HSE06": {"top": {"ionisation_energy": 6.74, "electron_affinity": 1.26}, "bottom": {"ionisation_energy": 6.73, "electron_affinity": 1.25}, "gap": 5.48}}}, "r²SCAN+rVV10_structure": {"about": "Coordinations are Hoppe's effective ones, with their weighted bond lengths. An anion's charge is Bader's, with its hydrogens'. A face's anions are those down to 1.2 Å under its outer layer of cations.", "space_group_within_0.05_A": "P2_1/c", "its_cut_leaves_two_like_faces": true, "the_crystal": {"coordination": 6.2, "bond_A": 2.15, "bader_charge_e": 2.68, "anions": ["8 O on 4 cations at 2.26 Å, -1.34 e"]}, "layers_of_cations_from_the_top": {"coordination": [4.8, 5.8, 6.6, 6.9, 6.9, 6.6, 5.8, 4.8], "bond_A": [2.045, 2.139, 2.143, 2.178, 2.178, 2.142, 2.139, 2.046], "bader_charge_e": [2.58, 2.66, 2.68, 2.7, 2.7, 2.68, 2.66, 2.58]}, "spacings_between_them_A": [1.38, 1.96, 1.67, 1.791, 1.67, 1.964, 1.378], "their_changes_from_the_crystal's_percent": [-21.8, 11.0, -5.4, 1.5, -5.4, 11.2, -22.0], "each_face's_anions_and_any_foreign_ones_inside": {"top": ["2 O on 2 cations at 1.98 Å, -1.24 e", "2 O on 3 cations at 2.17 Å, -1.34 e"], "bottom": ["2 O on 2 cations at 1.98 Å, -1.25 e", "2 O on 3 cations at 2.17 Å, -1.34 e"]}, "cell_A": [[5.236, 0.0, 0.0], [0.0, 7.493, 0.0], [0.0, 0.0, 26.5]], "fractional_positions": {"O": "0.8295 0.1303 0.7350; 0.1701 0.6303 0.7350; 0.6768 0.5573 0.7314; 0.3227 0.0577 0.7313; 0.7525 0.8633 0.6721; 0.2470 0.3634 0.6720; 0.7527 0.3407 0.6567; 0.2466 0.8408 0.6567; 0.6697 0.6349 0.6047; 0.3292 0.1350 0.6047; 0.8073 0.0699 0.5917; 0.1913 0.5699 0.5916; 0.2228 0.8741 0.5398; 0.7761 0.3739 0.5398; 0.7260 0.8127 0.5251; 0.2730 0.3127 0.5251; 0.2254 0.6130 0.4750; 0.7736 0.1130 0.4749; 0.7221 0.5518 0.4603; 0.2770 0.0515 0.4603; 0.3076 0.3557 0.4086; 0.6916 0.8558 0.4084; 0.1696 0.7907 0.3954; 0.8293 0.2908 0.3954; 0.2532 0.0850 0.3433; 0.7450 0.5848 0.3433; 0.2506 0.5619 0.3280; 0.7476 0.0623 0.3279; 0.1778 0.8673 0.2688; 0.8201 0.3678 0.2687; 0.6704 0.7952 0.2650; 0.3274 0.2951 0.2650", "Zr": "0.9544 0.3825 0.7229; 0.0452 0.8828 0.7229; 0.4613 0.5986 0.6709; 0.5382 0.0986 0.6707; 0.9613 0.8157 0.5969; 0.0376 0.3158 0.5968; 0.5011 0.5746 0.5338; 0.4979 0.0746 0.5338; 0.0012 0.8517 0.4662; 0.9977 0.3517 0.4662; 0.4608 0.6098 0.4033; 0.5378 0.1099 0.4032; 0.9609 0.8264 0.3292; 0.0367 0.3264 0.3290; 0.5433 0.5434 0.2771; 0.4544 0.0432 0.2771"}}, "notes_on_the_results": {"doubts": ["Any faces with which it leaves its phase are passed over, so its faces needn't be those that it has at other thicknesses.", "No barrier towards the lower film was calculated, so this one may only rest on a shoulder on the way there."]}, "run_times": ["a crystal's r²SCAN+rVV10 relaxation in VASP, with steps from PET-MAD, 11 runs (12 to 24 atoms): 274 to 1,537 s each on 16 vCPUs (AMD EPYC, Intel Xeon).", "a search of the faces with the learned potential PET-MAD, 2 runs (48 atoms): 236 to 291 s each on 16 vCPUs (AMD EPYC).", "a film's r²SCAN+rVV10 relaxation in VASP, with steps from PET-MAD, 4 runs (48 atoms): 350 to 951 s each on 16 vCPUs (AMD EPYC, Intel Xeon).", "relaxations with the learned potential PET-MAD, 3 runs (48 atoms): 58 to 127 s each on 8 vCPUs (AMD EPYC).", "a film's single points in VASP, in r²SCAN+rVV10, r²SCAN, PBEsol and the LDA, with Bader's charges by critic2 (48 atoms): 628 s on 16 vCPUs (AMD EPYC).", "a film's one-shot HSE06 single point in VASP, after one in r²SCAN+rVV10 (48 atoms): 1,140 s on 16 vCPUs (Intel Xeon).", "a film's HSE06 single point in VASP, after one in r²SCAN+rVV10 (48 atoms): 5,521 s on 32 vCPUs (AMD EPYC).", "a crystal's single points in VASP, in r²SCAN+rVV10, r²SCAN, PBEsol and the LDA, with Bader's charges by critic2, 2 runs (12 atoms): 152 to 188 s each on 8 vCPUs (AMD EPYC, Intel Xeon).", "a crystal's one-shot HSE06 single point in VASP, after one in r²SCAN+rVV10, 4 runs (12 atoms): 183 to 292 s each on 8 vCPUs (AMD EPYC).", "a crystal's HSE06 single point in VASP, after one in r²SCAN+rVV10, 4 runs (12 atoms): 835 to 1,148 s each on 32 vCPUs (AMD EPYC, Intel Xeon).", "a crystal's single points in VASP, in r²SCAN+rVV10, r²SCAN, PBEsol and the LDA, with Bader's charges by critic2, 2 runs (12 atoms): 155 to 179 s each on 16 vCPUs (AMD EPYC).", "a crystal's r²SCAN+rVV10 relaxation in VASP, with steps from PET-MAD, 2 runs (12 atoms): 330 to 446 s each on 8 vCPUs (Intel Xeon)."]}